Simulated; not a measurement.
{"material": "amorphous Hf₇₈La₂₂ oxynitride with 44% N", "family": "amorphous high-κ oxides", "design": {"base": "Hf", "second": "La", "second_percent": 22, "third": null, "third_percent": 0, "fourth": null, "fourth_percent": 0, "nitrogen": 44}, "nominal_atomic_percent": {"Hf": 30.6, "La": 8.63, "N": 26.74, "O": 34.03}, "method": "One cell of this glass, which learned potentials quenched from the melt and DFT then relaxed. One cell's values scatter about the glass's. Springs kept the hot anions from pairing. So fast a quench leaves more disorder than a real glass has, and the composition may really crystallise or unmix. VASP then calculated the cells in r²SCAN+rVV10 at one k-point, without spin. A cell counts as relaxed if no force is over 0.15 eV/Å. A learned potential proposes how the ions follow a strain or a field, and directions in which it slides are pinned. That can leave one cell's modulus a fifth too high. The moduli are Voigt's averages, an upper bound. Neighbours are counted within 1.32 times the cation's usual distance to its three nearest anions, and their means are over the cations. The mean bond length averages each kind of bond's median. The formation energy is from the elements' crystals and molecules, whose runs had their own cutoff and k-meshes, with no correction. The electrons' responses are plain r²SCAN's. The spectrum is of independent electrons on a finer mesh, with the empty bands raised by HSE06's shift. Tauc's line is fitted where α is 30,000 to 200,000 per cm, and no gap is given where it ends well below the cells' lowest transitions. The index is at 633 nm, from ε∞ in a finite field, with that spectrum's dispersion.", "check_against_measurements": {"summary": "Against measurements on dense films and bulk glasses of oxides and oxynitrides, this method's mean error, and its root-mean-square error in a change, were: density 1% low and 5% (45 cases); Young's modulus 18% low and 21% (29 cases); index 1% high and 3% (34 cases); dielectric constant κ 3% low and 37% (76 cases); Tauc gap 13% low and 23% (31 cases, and 1 with no value). Over amorphous materials of all sorts, they were 1% high and 2% for 50 bond lengths, and 1% high and 13% for 53 coordination numbers. No formation energy or thermal conductivity was compared.", "properties": {"density": {"bar": "met", "least_change_taken_as_resolved": "12%"}, "Young's modulus": {"bar": "missed, with an error in a change of 21% (23% among films), against a bar of 11% and 64% for predicting no change", "least_change_taken_as_resolved": "26%"}, "refractive index": {"bar": "missed, with an error in a change of 4.1% among films, against a bar of 3.5% and 19% for predicting no change", "least_change_taken_as_resolved": "7%"}, "dielectric constant κ": {"bar": "missed, with an error in a change of 37% (45% among films), against a bar of 15% and 90% for predicting no change", "least_change_taken_as_resolved": "57%"}, "Tauc gap": {"bar": "missed, with an error in a change of 23%, against a bar of 9% and 39% for predicting no change", "least_change_taken_as_resolved": "26%"}, "mean bond length": {"bar": "missed, with an error in a change of 2.7% among films, against a bar of 2% and 22% for predicting no change", "least_change_taken_as_resolved": "4%"}, "mean coordination number": {"bar": "missed, with an error in a change of 13% (15% among films), against a bar of 10% and 69% for predicting no change", "least_change_taken_as_resolved": "17%"}}}, "atoms_in_the_cell": {"Hf": 30, "La": 8, "N": 26, "O": 33}, "density_g_per_cm3": 9.157, "youngs_modulus_gpa": 151.982, "mean_coordination": 6.053, "mean_bond_length_angstrom": 2.238, "formation_energy_ev_per_atom": -2.828, "static_dielectric_constant": 24.775, "refractive_index": 2.425, "tauc_gap_ev": 3.397, "bulk_modulus_gpa": 147.028, "shear_modulus_gpa": 57.234, "electronic_dielectric_constant": 5.534, "hse06_gap_between_levels_at_gamma_ev": 3.387, "failures": [], "structure_from_the_learned_potential": {"cubic_cell_side_angstrom": 11.019, "positions_angstrom": {"Hf": [[9.441, 9.299, 6.09], [0.121, 0.391, 2.989], [3.989, 5.465, 1.126], [9.106, 7.088, 8.515], [2.26, 9.924, 5.338], [3.325, 10.258, 8.511], [10.484, 2.51, 0.576], [9.869, 6.104, 5.508], [6.724, 3.74, 5.651], [1.152, 4.401, 6.808], [5.213, 0.184, 10.905], [3.658, 8.218, 10.807], [1.682, 4.562, 10.505], [1.101, 1.626, 8.266], [7.277, 3.654, 10.695], [8.96, 3.893, 3.377], [2.523, 1.678, 0.303], [9.972, 6.245, 0.784], [7.027, 5.892, 2.062], [6.9, 6.986, 5.175], [3.949, 7.018, 6.18], [9.365, 8.309, 2.99], [10.348, 2.077, 5.321], [7.038, 8.448, 10.97], [5.844, 6.161, 9.264], [6.155, 9.201, 7.742], [7.943, 0.104, 1.393], [1.923, 7.814, 2.827], [8.959, 3.97, 7.9], [3.086, 1.88, 5.294]], "La": [[7.219, 0.543, 5.295], [8.582, 0.809, 8.955], [1.444, 3.924, 3.088], [4.883, 2.41, 8.142], [5.165, 9.353, 3.274], [5.299, 2.529, 2.615], [10.855, 9.791, 10.829], [1.344, 7.346, 8.425]], "N": [[8.505, 4.505, 1.264], [0.91, 0.829, 1.176], [6.221, 9.886, 1.163], [2.15, 9.153, 9.819], [5.605, 8.355, 5.961], [9.819, 0.116, 5.268], [5.001, 9.441, 9.651], [1.231, 1.541, 4.476], [2.561, 2.866, 7.019], [7.29, 2.778, 7.509], [10.409, 7.132, 10.088], [7.156, 7.778, 8.961], [10.202, 2.386, 2.695], [3.477, 0.983, 9.626], [3.029, 3.654, 0.839], [8.335, 2.614, 4.865], [10.642, 2.715, 7.293], [10.359, 5.651, 7.453], [8.273, 7.452, 1.332], [0.054, 7.383, 2.088], [10.729, 4.39, 4.741], [2.79, 6.35, 10.771], [1.06, 2.62, 10.087], [9.584, 10.173, 2.222], [6.661, 1.63, 10.855], [5.565, 6.828, 0.218]], "O": [[2.083, 0.164, 7.018], [8.413, 7.502, 6.485], [2.169, 5.98, 6.074], [5.293, 2.27, 5.495], [8.387, 9.901, 10.484], [3.136, 8.176, 4.496], [5.464, 5.586, 5.828], [10.349, 8.647, 7.772], [9.132, 3.127, 9.822], [3.31, 8.71, 1.702], [3.454, 3.173, 3.833], [10.514, 7.97, 4.873], [5.816, 4.384, 1.226], [5.561, 4.189, 9.591], [8.59, 6.217, 3.745], [7.893, 5.293, 9.18], [2.822, 8.736, 6.972], [4.336, 6.861, 8.18], [1.252, 9.708, 3.581], [5.945, 7.102, 3.319], [3.788, 10.955, 4.707], [2.846, 5.976, 2.705], [9.309, 1.012, 0.203], [7.849, 10.175, 7.229], [10.842, 0.248, 8.982], [7.926, 8.932, 4.413], [5.137, 10.994, 7.484], [1.723, 5.017, 8.593], [8.1, 5.14, 6.148], [6.831, 4.334, 3.598], [0.224, 4.57, 0.879], [4.086, 0.825, 1.404], [6.813, 0.706, 3.021]]}}, "structure_relaxed_by_dft": {"cubic_cell_side_angstrom": 11.009, "positions_angstrom": {"Hf": [[9.429, 9.295, 6.06], [0.106, 0.398, 3.01], [3.979, 5.445, 1.161], [9.096, 7.093, 8.488], [2.261, 9.914, 5.324], [3.337, 10.235, 8.489], [10.458, 2.505, 0.588], [9.876, 6.11, 5.494], [6.716, 3.737, 5.674], [1.16, 4.402, 6.81], [5.203, 0.181, 10.887], [3.665, 8.186, 10.792], [1.667, 4.568, 10.502], [1.13, 1.628, 8.268], [7.26, 3.652, 10.676], [8.941, 3.894, 3.398], [2.523, 1.679, 0.312], [9.962, 6.232, 0.77], [7.004, 5.879, 2.058], [6.893, 6.948, 5.159], [3.932, 7.016, 6.175], [9.357, 8.294, 2.987], [10.334, 2.079, 5.322], [7.058, 8.427, 10.959], [5.834, 6.153, 9.23], [6.162, 9.185, 7.709], [7.95, 0.095, 1.391], [1.908, 7.802, 2.842], [8.964, 3.981, 7.9], [3.098, 1.855, 5.313]], "La": [[7.177, 0.541, 5.293], [8.593, 0.823, 8.935], [1.454, 3.904, 3.085], [4.884, 2.408, 8.152], [5.144, 9.347, 3.262], [5.285, 2.529, 2.638], [10.858, 9.774, 10.828], [1.339, 7.349, 8.403]], "N": [[8.487, 4.496, 1.277], [0.879, 0.874, 1.188], [6.226, 9.87, 1.15], [2.17, 9.147, 9.809], [5.593, 8.351, 5.929], [9.827, 0.112, 5.233], [5.002, 9.423, 9.617], [1.238, 1.56, 4.479], [2.585, 2.89, 7.021], [7.299, 2.765, 7.515], [10.398, 7.146, 10.073], [7.14, 7.765, 8.928], [10.142, 2.359, 2.706], [3.474, 0.973, 9.614], [3.017, 3.648, 0.876], [8.302, 2.596, 4.859], [10.641, 2.715, 7.304], [10.34, 5.642, 7.448], [8.272, 7.432, 1.343], [0.046, 7.37, 2.072], [10.702, 4.366, 4.741], [2.804, 6.319, 10.787], [1.071, 2.625, 10.092], [9.582, 10.154, 2.194], [6.645, 1.628, 10.801], [5.591, 6.795, 0.209]], "O": [[2.144, 0.206, 6.977], [8.412, 7.484, 6.463], [2.119, 6.013, 6.067], [5.298, 2.258, 5.465], [8.398, 9.881, 10.456], [3.125, 8.173, 4.503], [5.458, 5.585, 5.881], [10.349, 8.634, 7.744], [9.125, 3.137, 9.826], [3.301, 8.67, 1.697], [3.448, 3.172, 3.855], [10.525, 7.973, 4.853], [5.806, 4.359, 1.226], [5.554, 4.182, 9.573], [8.574, 6.239, 3.766], [7.883, 5.293, 9.17], [2.819, 8.74, 6.963], [4.287, 6.864, 8.186], [1.248, 9.709, 3.568], [5.919, 7.082, 3.319], [3.799, 10.934, 4.679], [2.809, 5.959, 2.732], [9.282, 1.017, 0.197], [7.863, 10.166, 7.209], [10.866, 0.254, 8.976], [7.923, 8.936, 4.413], [5.178, 11.002, 7.484], [1.692, 5.037, 8.592], [8.112, 5.12, 6.133], [6.808, 4.366, 3.628], [0.218, 4.562, 0.889], [4.096, 0.834, 1.402], [6.796, 0.706, 3.001]]}}, "run_times": ["melt and quench on the learned potential PET-MAD-S 1.6 (with VASP's single points, to correct its pressure), 6 runs (97 to 102 atoms): 5,742 to 6,956 s each on 4 vCPUs (AMD EPYC).", "r²SCAN+rVV10 relaxation in VASP, 6 runs (97 to 102 atoms): 597 to 1,712 s each on 16 vCPUs (AMD EPYC, Intel Xeon).", "r²SCAN response to a field in VASP, 4 runs (97 to 102 atoms): 1,560 to 3,828 s each on 16 vCPUs (AMD EPYC, Intel Xeon).", "r²SCAN response to a field in VASP (again, by damped steps, as the Born charges had missed their sum rule), 2 runs (99 to 102 atoms): 4,173 to 4,645 s each on 16 vCPUs (AMD EPYC).", "r²SCAN+rVV10 force constants in VASP, 4 runs (97 to 102 atoms): 956 to 1,288 s each on 16 vCPUs (AMD EPYC, Intel Xeon).", "r²SCAN+rVV10 elastic constants in VASP, 6 runs (97 to 102 atoms): 1,388 to 2,370 s each on 16 vCPUs (AMD EPYC, Intel Xeon).", "HSE06 levels in VASP, 4 runs (97 to 102 atoms): 343 to 419 s each on 16 vCPUs (AMD EPYC, Intel Xeon).", "r²SCAN optical spectrum in VASP, 4 runs (97 to 102 atoms): 652 to 1,138 s each on 16 vCPUs (AMD EPYC, Intel Xeon)."]}